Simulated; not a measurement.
{"fragment": "C", "formula": "C", "covered_by": "Al*, 21 in the cell, or 15.3 a nm²", "face": "γ-TiAl(110)", "about": "Part of a network of reactions for the thermal atomic layer deposition of TiAl on itself. The slab was cut from the crystal at rev-vdW-DF2's lattice (a = 2.808, c = 4.064 Å), and is 8.4 Å thick, with its lowest 57% of atoms held and Al outermost. Its indices are those of the usual four-atom cell, whose a is √2 times that one. In rev-vdW-DF2 it had the lowest surface energy, by only 1 to 3%, of 8 endings of 5 low-index faces that aren't polar, each in its smallest cell, at chemical potentials midway between those of the film's equilibria with its two neighbouring solids. In rev-vdW-DF2's tests of this slab with Cl, CO and an adatom, a finer k-mesh than the energies' moved an energy of adsorption by up to 0.02 eV (1.3%), a wider cell (where the site was the same) by 0.02 eV (1.4%), and more held layers by 0.09 eV (6.0%), where the percentages are of those energies' mean size. The film is taken to be this form of the crystal, though it may grow in another, or be amorphous. The clean slab has no moment in rev-vdW-DF2, but r²SCAN+rVV10 has a magnetic state that is 5 meV an atom lower, which isn't used.", "method": "Plane-wave PAW DFT in our DFT code. rev-vdW-DF2 made the structures and vibrations, from starts that learned potentials proposed, and r²SCAN+rVV10, optB88-vdW and RPBE are single points on those structures. optB88-vdW is close kin to rev-vdW-DF2, so their agreement shows little. RPBE has no dispersion, so it binds large fragments too weakly, to the slab and to each other. A star marks what is adsorbed. Energies are electronic, with no zero-point energy unless they say so. PET-MAD ran with D3 dispersion. The slab is Al48Ti36, with its lowest 48 atoms held, in a cell of 1.37 nm² by 25 Å, with a dipole correction. Its k-mesh is 2×2 shifted for structures and 3×3 for energies, which are extrapolated from a Gaussian smearing of 0.2 eV. Each energy had a search for lower electronic states. rev-vdW-DF2's also tested for a magnet, and the other methods have spin only where it found one. In a bond or a structure the slab's atoms are marked (s) and the layer's (l), and z is from the slab's highest atom under the layer alone. Atoms count as bonded within 1.22 times the sum of their covalent radii plus 0.1 Å, and hollows of different stacking aren't told apart. Wavenumbers are with the slab held still, so by the reduced mass the stretch of a bond to one of its atoms is too low, by up to about half where that atom is much the lighter. The layer is held still too, so the stretch of a heavy atom's bond to one of its light atoms can be several times too low. The layer serves as the surface. Its atoms stay near their places in the lowest arrangement found in which all touch the slab, and none of the slab's moves by over about 1.8 Å. Each energy is taken against that layer alone. Whatever the equation names is added to the whole layer. Whether such a layer would form, or last at a process's temperature, isn't tested here.", "the_layer_alone_in_rev-vdW-DF2": {"copies_by_their_bonds": {"Al to 4 Al and 1 Ti": 12, "Al to 1 Al": 9}, "contacts_of_bonding_length_between_copies": {"Al–Al": 56}}, "known_errors": ["Against 9 binding energies of H, O and small molecules on Ru, Rh and Ir, derived from measurements, the mean absolute error was 0.33 eV (29% of the mean size) in rev-vdW-DF2, 0.49 (43%) in r²SCAN+rVV10, 0.33 (29%) in optB88-vdW and 0.29 (25%) in RPBE. In rev-vdW-DF2, all of them were too strong. RPBE's error is mostly that of NH₃ and two alkanes, which it binds too weakly or not at all. In rev-vdW-DF2, 7 differences between them of over 0.2 eV (0.61 on average) were 25% off, and 100% had the right sign. So rev-vdW-DF2 missed our pass mark (0.2 eV and 25%, with differences under 50% off and 85% right in sign). Trends between faces are barely tested. No measured case had a halogen, a precursor or a large ligand, or was on Mo or a compound.", "That check is of clean faces. Among spectators only two values were checked, water's binding among O on Ru and CO's barrier to burning among O on Rh (with 0.44 of a layer, against the measured 0.5), and the mean absolute error was 0.18 eV (20% of the mean size) in rev-vdW-DF2, 0.33 (37%) in r²SCAN+rVV10, 0.18 (21%) in optB88-vdW and 0.27 (30%) in RPBE. These are too few for a pass.", "A lower arrangement may exist. A fragment that is no step's reactant has seldom had such a start.", "Of 161 random states and tops on covered faces, a search twice as long from another seed found one lower by over 0.1 eV for 29 (18%), by 1.12 eV at most, and only a higher one for 25. It found one for 1 of the 2 that had none.", "In 14 random cases with no spin in the narrower cells, VASP's r²SCAN+rVV10 gave the saddles' heights over their two ends within 0.008 eV of this program's on average (1.0% of their mean size), and 0.04 eV at worst."], "search": "The learned potential PET-MAD relaxed 32 starts. Another learned potential relaxed the lowest again, with more starts. DFT relaxed 2 of the proposed structures.", "reaction": "CH4(g) → C* + 2 H2(g)", "its_energy_eV": {"covered": {"rev-vdW-DF2": 1.22, "r²SCAN+rVV10": 1.35, "optB88-vdW": 1.15, "RPBE": 1.74, "range": "0.59 eV, 43% of their mean size (0.20 eV without RPBE)", "signs": "agree"}, "clean": {"rev-vdW-DF2": 1.24, "r²SCAN+rVV10": 1.34, "optB88-vdW": 1.18, "RPBE": 1.64}}, "rise_from_the_clean_face_eV": {"rev-vdW-DF2": -0.02, "r²SCAN+rVV10": 0.01, "optB88-vdW": -0.02, "RPBE": 0.1, "range": "0.12 eV, of values near zero (0.03 eV without RPBE)", "signs": "too near zero to tell"}, "in_rev-vdW-DF2": {"bonded": "C to 4 Al and 2 Ti", "bonded_on_the_clean_face": "C to 2 Al and 2 Ti", "bonds_to_the_slab_Å": {"C1–Al(l)": [2.01, 2.02], "C1–Al(s)": [2.06, 2.14], "C1–Ti(s)": [2.17, 2.17]}, "bader_charge_e": -2.96, "work_function_eV": {"the_layer_alone": 4.4, "with_it": 4.41}, "wavenumbers_cm-1": "467 521 537", "structure_Å": "C1 0.00 0.00 0.24; Ti(s) 0.08 -1.38 -1.44; Ti(s) 0.08 1.39 -1.42; Al(s) -2.03 -0.01 -0.09; Al(s) 2.13 -0.03 0.00; Al(l) 0.11 -1.61 1.47; Al(l) 0.12 1.47 1.61"}, "run_times": ["a search for a fragment's layers with the learned potential PET-MAD (114 atoms): 3,559 s on 16 vCPUs (AMD EPYC).", "anneals by molecular dynamics, and relaxations with a learned potential, and not DFT (105 atoms): 98 s on one shared H100.", "relaxations with a learned potential, and not DFT, 2 runs (105 to 106 atoms): 1 to 3 s each on one shared H100.", "rev-vdW-DF2 relaxation of a slab in our DFT code, 7 runs (105 to 106 atoms): 56 to 222 s each on 16 vCPUs (AMD EPYC, Intel Xeon).", "rev-vdW-DF2 single point on a slab in our DFT code, with a search for lower electronic states, 3 runs (105 to 106 atoms): 73 to 412 s each on 16 vCPUs (AMD EPYC, Intel Xeon).", "a search for a fragment's poses with the learned potential PET-MAD (106 atoms): 795 s on 16 vCPUs (Intel Xeon).", "r²SCAN+rVV10 single point on a slab in our DFT code, with a search for lower electronic states, 2 runs (105 to 106 atoms): 165 to 248 s each on 16 vCPUs (AMD EPYC, Intel Xeon).", "optB88-vdW single point on a slab in our DFT code, with a search for lower electronic states, 2 runs (105 to 106 atoms): 53 to 120 s each on 16 vCPUs (AMD EPYC, Intel Xeon).", "RPBE single point on a slab in our DFT code, with a search for lower electronic states, 2 runs (105 to 106 atoms): 49 to 55 s each on 16 vCPUs (AMD EPYC, Intel Xeon).", "rev-vdW-DF2 force constants of an adsorbate by finite differences in our DFT code (106 atoms): 349 s on 16 vCPUs (Intel Xeon)."]}